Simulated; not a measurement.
{"title": "A matched pair for the selective deposition of Co: Co(iPr-amd)₂, with no inhibitor, on Co(0001) and on SiO₂", "precursor": "Co(iPr-amd)₂ [bis(N,N'-diisopropylacetamidinato)cobalt]", "co-reactant": "H₂ [hydrogen]", "series": ["Selective deposition: Co(iPr-amd)₂ [bis(N,N'-diisopropylacetamidinato)cobalt], with no inhibitor, on two surfaces. The first is each member in turn, and the second is amorphous SiO₂ with 4.1 OH per nm²", "Selective deposition: each precursor, with no inhibitor, on two surfaces. The first is bare Co(0001), and the second is amorphous SiO₂ with 4.1 OH per nm²"], "method": "Plane-wave PAW DFT, on periodic slabs. Learned potentials quenched any glass and proposed the poses and paths, and r²SCAN+rVV10 refined the lowest, so it gives the structures, bond lengths and charges. The other functionals' energies are single points on those structures, with hybrids only where the slab has a gap. A lower pose or path may exist, and only a few sorts of first reaction were searched.", "known_errors": "Such calculations failed our test of whether they predict a measured selectivity. A kinetic rule, which we fixed beforehand, turned their energies into a call of growth on one surface, on the other, or with no selectivity. It was right for 22 of 50 published cases (44%), where always saying “no selectivity” is right for 25. Of the 25 selective cases it got 6 and had 3 backwards, and it called 9 of the other 25 selective. Where all the functionals agreed it was right for 19 of 38. On 24 further cases it got 11, as does that same guess. This tests the slabs, the energies and that rule together, and says nothing of any one energy's accuracy. The simpler comparisons of rates that are given here weren't tested themselves, and neither they nor the methods' agreement should be read as a forecast of whether or where a film grows. Each surface is one small, ideal patch, which is taken to stay as it is. A rate is that of the most reactive site that was found, however scarce, so a face with few such sites can seem as reactive as one with many. Steps, grain boundaries, dirt, later reactions, the precursor's decomposition in the gas and the growth of nuclei are left out, so a ratio of first steps' rates isn't a film's selectivity. This method's transition states missed our check against measurements: r²SCAN+rVV10 put 18 of 19, mostly of small molecules on silicon and metals, lower against the gas than experiments do, and was off by 0.38 eV on average (76% of their mean size, or 3.7 decades in a rate at 250 °C), and rev-vdW-DF2 by 0.30 eV (59%). A second check judged r²SCAN+rVV10's mean errors by pass marks that we fixed beforehand. Its measurements are mostly of small molecules, and its desorptions mostly of weakly bound ones, near 200 K. The 55 free-energy barriers to desorption from metals were 22% off, mostly too high, which passes, but is no better than guessing one value for all (rev-vdW-DF2 was 30% off, mostly too low, and misses). Without Au and Ag r²SCAN+rVV10's error is 32%, which would miss. The 31 on bare oxides and graphite were 18% off, which passes (rev-vdW-DF2 was 29% off, and misses). The 20 prefactors of desorption were 1.5 decades off, mostly too high, which only just passes, but is no better than guessing one value for all. The 16 free-energy barriers to a first reaction on metals were 26% off, mostly too low, which misses (rev-vdW-DF2 was 26% off, mostly too low, and misses). The 14 free-energy barriers to a layer's decomposition on metals were 51% off, mostly too high, which misses, and is no better than guessing one value for all (rev-vdW-DF2 was 50% off, and misses). The worst was four times too high, in a perfect layer that left its fragments no free site, and 3 more layers gave no value. The 10 chances that a precursor reacts at a collision were 4.2 decades off, too high in 8, which misses, and is no better than guessing one value for all (rev-vdW-DF2 was 4.0 decades off, too high in 8, and misses). About half of those references are our estimates from the dose that saturates a face, whereas the calculation is for its best site. The 12 chances that H₂ or CH₄ reacts at a collision with a metal were 1.6 decades off, too high in 12, which passes (rev-vdW-DF2 was 1.0 decades off, too high in 10, and passes). The 43 full layers' densities were 27% off, which misses. On metals the outcome was right for 42 of 43 molecules that react on heating, and 18 of 27 that leave whole, which misses. Another 5 of its slowest cases hadn't ended. No rate was checked for a precursor of Mo, Ru or Hf, on a native oxide, or for any precursor on a layer. The SiO₂ slab isn't in its lowest form. The values here count from the slab as it was prepared, unless they say otherwise.", "definitions": "Energies are electronic ones, in eV, with no zero-point term. A binding energy, a top and a reaction energy count from the surface and the molecule apart, and are negative where they lie lower. A reaction's top is its highest saddle, or what stands in for one, and its products may lie higher still. Its barrier is that top above the whole molecule's bound state, as it's given. No barrier was searched between that state and the gas or a path's start, so the desorption barrier is taken as the binding's size. A reaction's values are those of the site where its path was followed, and its product may lie lower at another. A table of the fastest reaction's rates takes each method's own fastest at each temperature. A star marks what is bound to the surface, and ·H a molecule or ligand that has taken up a hydrogen.", "rates": {"about": "Rates are by transition-state theory, from each named method's energies on r²SCAN+rVV10's structures, with a value for each temperature. The spread is the range of the methods' logarithms. rev-vdW-DF2 and optB88-vdW are close kin, so their agreement shows little. Gases are ideal, with their translation, rigid rotation, symmetry number and spin. Calculated vibrations are r²SCAN+rVV10's harmonic ones, of the whole molecule and of the surface's light atoms that it engages. A small imaginary one counts as real, and any under 50 cm⁻¹ is raised to that. Estimated vibrations come from a rule of ours, which turns a gas's rigid motions into soft vibrations and is fitted to calculated ones, so their prefactors are only typical ones. On 919 calculated states, most of them outside that fit, it misses the free energy's thermal part by 12% on average (about 13-fold in a rate at 280 °C), and by far more with bulky ligands, so it's shifted to match a like calculated state where there is one. Every site is taken to cover 0.2 nm², to match the calculated one, to ignore its neighbours and to trap each molecule that strikes it while it's empty. Desorption follows from that by detailed balance. “At once” marks a constant over kT/h, about 10¹³ s⁻¹, where this theory fails and no spread is given. A reaction's rate is how fast an unreacted site is converted for good, if that were its only reaction. A product can fall back until its by-product leaves, or until a further step uses it up, which is assumed to take a second. Only the time that a site spends unreacted is counted, so a rate can exceed that step's. An H atom that splits off an arriving molecule on a metal is assumed not to return. The rate includes the wait for a molecule, so it can't exceed the collisions, and methods that all reach that limit may still differ on the barrier. Tunnelling, other conformers and a weakly bound molecule's free gliding are left out, so the spread isn't the whole error. These are single steps on an ideal face, and not rates of growth.", "celsius": [150, 250, 350], "pressures_Pa": {"precursor": 10, "co-reactant": 100}}, "surfaces": {"Co(0001)": {"is": "bare Co(0001)", "work_function_eV": {"r²SCAN+rVV10": 5.1}}, "SiO₂": {"is": "amorphous SiO₂ with 4.1 OH per nm²", "note": "This is one patch of 1.5 nm² of one glass, whose sites differ from each other and from other patches'. It has strained small rings, and hollows about 5 Å deep.", "slab's_band_edges_from_the_vacuum_eV": {"r²SCAN+rVV10": {"highest_filled": -8.15, "lowest_empty": -1.93}, "HSE06-D3(BJ)": {"highest_filled": -9.09, "lowest_empty": -1.75}}}}, "precursor_on_the_clean_surfaces": {"Co(0001)": {"cell": "1.47 nm², 112 atoms before the gas, 3×3 k-points and 510 eV", "doubts": ["Some of these results are doubtful; see the notes after them."], "whole_molecule": {"held_by": "4 bonds between its Co and the face's Co and 2 bonds between its N and the face's Co", "shortest_distances_Å": {"its Co to the face's Co": 2.42, "its N to the face's Co": 2.03}, "its_most_stretched_bond": "Co–N, by 31%", "bader_charge_of_the_bound_molecule_e": -0.38, "binding_energy_eV": {"r²SCAN+rVV10": -3.04, "rev-vdW-DF2": -2.78, "optB88-vdW": -3.03, "spread": "0.26 eV (9%)"}, "vibrations": "calculated", "desorption": {"log10_prefactor_per_second_at_250_C": 23.8, "log10_rate_constant_per_second": {"r²SCAN+rVV10": [-12.1, -5.2, -0.6], "rev-vdW-DF2": [-9.0, -2.7, 1.5], "optB88-vdW": [-12.0, -5.1, -0.5], "spread": [3.1, 2.5, 2.1]}}}, "fastest_reaction_by_r²SCAN+rVV10_at_250_C": {"equation": "Co(iPr-amd)₂ → C₁₆H₃₃CoN₄* + H*, by C–H scission", "doubts": ["Some of these results are doubtful; see the notes after them."], "sort": "scission of one of its C–H bonds", "lengths_at_its_top_Å": {"C–H, parting": 1.44}, "bader_charge_of_the_gas's_atoms_at_its_end_e": -1.26, "reaction_energy_eV": {"r²SCAN+rVV10": -3.36, "rev-vdW-DF2": -3.02, "optB88-vdW": -3.07, "spread": "0.34 eV (10%)"}, "vibrations": "calculated and estimated", "log10_prefactor_per_second_at_250_C": 12.1, "notes_on_the_results": {"doubts": ["On its path the molecule comes near its periodic image, so the values include that contact.", "Its reaction energy is that of a lower form of the product, to which no way was calculated."]}}, "other_reactions": [{"equation": "Co(iPr-amd)₂ → Co(iPr-amd)* + iPr-amd*", "doubts": ["Some of these results are doubtful; see the notes after them."], "r²SCAN+rVV10": {"reaction_energy_eV": -3.66}, "notes_on_the_results": {"doubts": ["One of its bonds parts where no saddle was located, so its saddle is that of another stage.", "On its path the molecule comes near its periodic image, so the values include that contact.", "Its reaction energy is that of a lower form of the product, to which no way was calculated."]}}], "notes_on_the_results": {"doubts": ["The bound molecule has a bond far longer than in the gas (Co–N, by 31%), so it's only loosely called whole."]}}}, "co_reactant_on_the_clean_surface": {"Co(0001)": {"cell": "0.84 nm², 64 atoms before the gas, 3×3 k-points and 510 eV", "whole_molecule": {"held_by": "2 bonds between its H and the face's Co", "shortest_distances_Å": {"its H to the face's Co": 1.62}, "its_most_stretched_bond": "H–H, by 18%", "bader_charge_of_the_bound_molecule_e": -0.08, "binding_energy_eV": {"r²SCAN+rVV10": -0.34, "rev-vdW-DF2": -0.27, "optB88-vdW": -0.21, "spread": "0.13 eV (38%)"}, "vibrations": "calculated", "desorption": {"log10_prefactor_per_second_at_250_C": 14.1, "log10_rate_constant_per_second": {"r²SCAN+rVV10": [10.8, 11.4, 11.9], "rev-vdW-DF2": [11.6, 12.1, 12.4], "optB88-vdW": [12.4, 12.7, 12.9], "spread": [1.6, 1.3, 1.0]}}}, "fastest_reaction_by_r²SCAN+rVV10_at_250_C": {"equation": "H₂ → H* + H*", "doubts": ["Some of these results are doubtful; see the notes after them."], "sort": "scission of its H–H bond", "lengths_at_its_top_Å": {"H–H, parting": 1.14}, "bader_charge_of_the_gas's_atoms_at_its_end_e": -0.71, "barrier_eV": {"r²SCAN+rVV10": 0.06, "rev-vdW-DF2": 0.06, "optB88-vdW": 0.09, "spread": "0.03 eV"}, "top_eV": {"r²SCAN+rVV10": -0.27, "rev-vdW-DF2": -0.21, "optB88-vdW": -0.11, "spread": "0.16 eV (59%)"}, "reaction_energy_eV": {"r²SCAN+rVV10": -1.28, "rev-vdW-DF2": -0.98, "optB88-vdW": -0.89, "spread": "0.39 eV (30%)"}, "vibrations": "calculated", "notes_on_the_results": {"doubts": ["By r²SCAN+rVV10 at 250 °C its H could return within a second, so its rate holds only if that H is carried off."]}}, "log10_rate_of_the_fastest_reaction_per_site_per_second": {"r²SCAN+rVV10": [6.3, 6.2, 6.2], "rev-vdW-DF2": [6.2, 6.2, 6.1], "optB88-vdW": [6.1, 6.0, 5.9], "spread": [0.2, 0.2, 0.3]}}}, "run_times": {"about": "Measured hours of all the calculations that this pair draws on, most of which other records share. A card is a GPU.", "programs": ["dft", "dft", "PET-MAD-S 1.6.0", "PET-OMat-S 1.0.0", "dft-python", "simple-dftd3 1.7"], "r²SCAN+rVV10": {"core_hours": 5721.52}, "rev-vdW-DF2": {"core_hours": 116.83}, "optB88-vdW": {"core_hours": 108.38}, "HSE06-D3(BJ)": {"core_hours": 35.01}, "ωB97M-V": {"core_hours": 84.38, "card_hours": 0.01}, "searches, and other runs": {"core_hours": 489.98, "card_hours": 0.06}}}